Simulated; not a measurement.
{"formula": "YScCo2Ge2", "space_group": "P-3m1", "property": "magnetic ground state among collinear orders", "method": {"name": "r²SCAN", "program": "dft", "known_error": "On metals of V to Ni other than oxides and halides in our tests, it told rightly whether a magnet has a net moment or is an antiferromagnet in 82 of 96, made strong magnets' net moments 14% too large on average, and gave moments to 13 of 22 that have no magnetic order. Its competing phases and elements may have used any of our builds. Put on one zero, their energies agreed within 0.13 meV per atom in nine of ten, but about one magnetic run in fifty ended in another state."}, "notes": ["The moments are spins alone, and a site's is that within a sphere whose radius is about 0.4 of its atom's shortest bond.", "Moments that are too large can reverse the polarisation's sign, as they do in iron.", "r²SCAN puts the magnetic metals Cr, Fe and Co too low in energy beside many of their compounds, so one that has been made can seem unstable, most of all where that element is among its competing phases.", "In our tests r²SCAN made most magnetic metals' net moments too large, a few by over half. A weak moment can be several times too large, and even a large one may not be real."], "caution": "Some of these results are doubtful; see the notes after them.", "values": {"magnetic_order": "ferromagnetic", "kind_of_order_is_decided_in_this_method": true, "net_moment_μB_per_formula_unit": 2.13, "magnetisation_T": 0.24, "site_moments_μB": {"Y": -0.09, "Sc": -0.12, "Co": 1.26, "Ge": 0.04}, "spin_polarisation_at_fermi_level_percent": -12, "list_of_orders": [{"order": "parallel spins", "energy_meV_per_magnetic_atom": 0}, {"order": "spins opposed in 1/6 of the Co–Co pairs at 3.21 Å and 1/3 at 5.19 Å", "energy_meV_per_magnetic_atom": 10.2}, {"order": "spins opposed in 1/3 of the Co–Co pairs at 3.21 Å and 2/3 at 5.19 Å", "energy_meV_per_magnetic_atom": 23}, {"order": "spins opposed in none of the Co–Co pairs at 3.21 Å and all at 5.19 Å", "energy_meV_per_magnetic_atom": 27}, {"order": "spins opposed in all of the Co–Co pairs at 3.21 Å and none at 5.19 Å", "energy_meV_per_magnetic_atom": 156}]}, "structure": {"cell": {"a": 4.19, "c": 6.702}, "sites": [["Y", "1a", 0, 0, 0], ["Sc", "1b", 0, 0, 0.5], ["Co", "2d", "1/3", "2/3", 0.3428], ["Ge", "2d", "1/3", "2/3", 0.7234]], "relaxed_in": "r²SCAN", "starting_structure": "a calculated one from the Alexandria database"}, "ground_state": {"method": "r²SCAN", "program": "dft", "energy_above_hull_meV_per_atom": 21}, "notes_on_the_results": {"notes": ["By their coarse meshes of k-points, the list's energies can be several meV off.", "The polarisation is averaged over about 0.1 eV, and is negative since it favours the minority spin.", "This is the lowest state found from ten collinear starts. The list's distances and energies, per Co, are from rougher runs with fewer k-points, on the structure relaxed from parallel spins. With the two compared states relaxed and with the full k-points, the best other state of short period (spins opposed in 1/3 of the pairs at 3.21 Å and 2/3 at 5.19 Å) lies 20 meV per Co higher. An order that turns over less often, as with two layers up and two down, or unevenly, as with one spin in four, lies closer to parallel spins, at +7.3 meV per Co with the full k-points, but isn't counted as the best other state. The list leaves out further states, from +32 up."]}}